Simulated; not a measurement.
{"formula": "Mn2P2O7", "space_group": "C2/m", "property": "relaxed structure and ground state", "method": {"name": "HSEsol", "program": "dft", "in_general": "The crystal is relaxed with density functional theory in a plane-wave PAW code, using HSEsol, a hybrid of PBEsol with a quarter of exact exchange at short range, with spin. DFT starts from a learned potential's guess (PET-MAD or PET-OMat) where that lies near the starting structure, and from the starting structure too where the guess goes far. A few collinear magnetic orders are tried wherever a moment survives, and the relaxation keeps the starting symmetry unless such an order lowers it. All this is at 0 K, for perfectly ordered crystals, without zero-point energy, spin–orbit coupling, a Hubbard U or long-range dispersion forces. Here r²SCAN relaxes each crystal first and searches its magnetic orders. HSEsol then relaxes it again on a coarser k-mesh, and its energy is corrected to the usual mesh by the change that r²SCAN shows between the two. In HSE06, where we tested it, that leaves an error of about 2 meV per atom in an insulator, and up to 20 in a metal. Where both functionals give a crystal no moments and a gap of over 0.15 eV, and r²SCAN shows that the coarser mesh displaces its structure, that is corrected in the same way.", "caveats": ["HSEsol keeps HSE06's screening length, which HSE06's authors chose partly by its agreement with 13 solids' measured band gaps, and this crystal may have been among them."]}, "structure": {"cell": {"a": 6.575, "b": 8.511, "c": 4.529, "beta": 102.64}, "sites": [["Mn", "4g", 0, 0.3093, 0], ["P", "4i", 0.2173, 0, 0.408], ["O", "2c", 0, 0, 0.5], ["O", "4i", 0.3748, 0, 0.7071], ["O", "8j", 0.2261, 0.1479, 0.2245]], "relaxed_in": "HSEsol", "starting_structure": "a calculated one from the Materials Project", "before_relaxation": {"space_group": "C2/m", "cell": {"a": 6.617, "b": 8.546, "c": 4.537, "beta": 102.53}, "sites": [["Mn", "4g", 0, 0.3089, 0], ["P", "4i", 0.2167, 0, 0.4089], ["O", "2c", 0, 0, 0.5], ["O", "4i", 0.3733, 0, 0.7079], ["O", "8j", 0.2259, 0.1477, 0.2252]]}}, "values": {"volume_Å3_per_atom": 11.24, "density_g_per_cm3": 3.81, "formation_energy_eV_per_atom": -2.398, "band_gap_eV": 5.25, "least_direct_gap_eV": 5.28, "magnetic_order": "antiferromagnetic", "net_spin_moment_μB_per_formula_unit": 0.0, "largest_atomic_spin_moment_μB": 4.23}, "notes_on_the_results": {"notes": ["Relaxed Mn₂P₂O₇: space group C2/m, 11 atoms in the primitive cell, 11.24 Å³ per atom, 3.81 g/cm³", "Neighbours: Mn has 6 O (2 at 2.11, 2 at 2.14 and 2 at 2.28 Å). P has 4 O (1 at 1.51, 2 at 1.52 and 1 at 1.57 Å). O1 has 2 P at 1.57 Å (180° apart). O2 has 1 P at 1.51 Å and 2 Mn at 2.14 Å. O3 has 1 P at 1.52 Å and 2 Mn at 2.11 and 2.28 Å. The shortest Mn–Mn distance is 3.25 Å.", "Formation energy: −2.398 eV per atom, from antiferromagnetic δ-Mn (space group Im-3m, not its usual form), black P (space group Cmce; measured enthalpies start from red P or else from white P, which lies higher) and O₂ molecules.", "Magnetism: antiferromagnetic, with no net moment. Spins are opposed in all of the Mn–Mn pairs at 3.25 Å and in none at 3.44 Å. The spins form alternating (011) layers, 2.0 Å apart. The moments within atomic spheres, whose radii are about 0.4 of each atom's shortest bond and so grow with it, are Mn ±4.23, O3 ±0.03 μB. r²SCAN searched the magnetic orders from 12 collinear starts, and its best with opposed spins was then relaxed in HSEsol, as were parallel spins. In HSEsol it lies 4.2 meV per Mn below them. In r²SCAN itself, the best order with opposed spins lies 5.0 meV per Mn below parallel spins.", "r²SCAN had relaxed the crystal to 11.46 Å³ per atom.", "Band gap (HSEsol): 5.25 eV, indirect. The least direct gap is 5.28 eV. That is in the zone of the magnetic cell, which is twice as large as the crystal's primitive cell and folds its bands. On this structure r²SCAN's gap is 3.58 eV, and direct."]}, "run_times": {"this_calculation": ["r²SCAN single point, 12 runs (spin-polarised): from 5 s (11 atoms, 48 k-points, light settings) to 12 s (11 atoms, 80 k-points) on 4 vCPUs (Intel Xeon), summing to 1.8 min.", "r²SCAN single point, 8 runs (spin-polarised): from 5 s (11 atoms, 324 k-points) to 17 s (22 atoms, 162 k-points) on 16 vCPUs, summing to 65 s.", "r²SCAN relaxation (11 atoms, 80 k-points, spin-polarised, 6 steps): 6 s on 16 vCPUs (AMD EPYC).", "HSEsol single point, 4 runs (spin-polarised): from 24 s (11 atoms, 24 k-points) to 2.4 min (22 atoms, 12 k-points) on 16 vCPUs, summing to 5.5 min.", "PBEsol+U single point, 2 runs (spin-polarised): 5 s (11 atoms, 24 k-points) and 8 s (22 atoms, 12 k-points) on 4 vCPUs (Intel Xeon).", "HSEsol relaxation, 2 runs (spin-polarised): 1.9 min (11 atoms, 24 k-points, 4 steps) and 5.7 min (22 atoms, 12 k-points, 5 steps) on 16 vCPUs (Intel Xeon).", "r²SCAN single point with band energies, 2 runs (22 atoms, 144 k-points, spin-polarised): 11 s (bands at 16 k-points) and 32 s (bands at 101 k-points) on 16 vCPUs.", "HSEsol single point with band energies (22 atoms, 24 k-points, bands at 5 k-points, spin-polarised): 2.4 min on 16 vCPUs (Intel Xeon).", "Together these used 4.8 vCPU-hours."]}}